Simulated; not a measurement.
{"formula": "Y2Ni5Si4", "space_group": "Fmmm", "property": "band gap", "method": {"name": "HSE06, without phonons or spin–orbit coupling", "program": "dft", "known_error": "In our tests HSE06 closed several narrow gaps, of up to 0.3 eV, and an optical one of 0.75 eV. A zero can also be false where the real crystal has a lower symmetry."}, "structure": {"cell": {"a": 5.309, "b": 9.209, "c": 13.159}, "sites": [["Y", "8i", 0, 0, 0.3603], ["Ni", "4a", 0, 0, 0], ["Ni", "8e", 0.25, 0.25, 0], ["Ni", "8f", 0.25, 0.25, 0.25], ["Si", "16m", 0, 0.1512, 0.1317]], "relaxed_in": "r²SCAN", "starting_structure": "a calculated one from the Alexandria database"}, "values": {"band_gap_eV": 0.0}, "ground_state": {"method": "r²SCAN", "program": "dft", "energy_above_hull_meV_per_atom": 103, "band_gap_eV": 0.0, "magnetic_order": "none"}, "run_times": {"this_property": ["HSE06 single point with band energies (11 atoms, 5×5×5 k-mesh, bands at 11 k-points): 31 s on 16 vCPUs (Intel Xeon)."]}}